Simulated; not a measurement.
{"material": "amorphous B₀.₉La₀.₁O₁.₅ on GaN", "family": "amorphous insulators on GaN and silicon carbide", "design": {"channel": "GaN", "host": "B", "guest": "La", "share": 0.1, "nitrogen": 0}, "what": "one periodic stack of amorphous B₀.₉La₀.₁O₁.₅ and GaN(0001), with two interfaces", "formula": "Ga120La5B47H18N120O87", "method": "Quenched from the melt with the learned potential PET-MAD, and partly relaxed in r²SCAN with the channel's inner planes held. The barriers use this stack's line-up, HSE06 edges for the channel, and dielectric-dependent PBE0 edges for the vibrating glass. The channel is two mirrored halves, whose backs are capped with hydrogen and face each other across a gap.", "check_against_measurements": {"summary": "Barriers for holes were compared with 18 photoemission values from three groups, mostly of simple oxides on GaN. A change of insulator within one group's values was 0.63 eV off, against 1.03 eV for predicting no change, but among the metal oxides alone it was hardly better than predicting no change. Barriers for electrons failed the same check (1.6 eV off, no better than no change), and oxynitrides, the interface's own dipole and the other properties are unchecked.", "properties": {"barrier for holes": {"bar": "missed, with an error in a change of 0.63 eV, where 0.5 was allowed and predicting no change gives 1.03", "least_change_taken_as_resolved": "0.65 eV"}}, "failed": {"barrier for electrons": "an error in a change of 1.63 eV, against a bar of 0.50 and 1.60 for predicting no change"}}, "known_limit": "Against 12 measured cases on GaN and SiC, ten of this method's conduction edges were within about 0.8 eV, as often high as low. MgO's was about 3 eV too low, and that of an oxide of Al and Ti 1.5 eV too high. So a change in the barrier for electrons between insulators was no better than predicting none.", "caveats": ["By our own rule, a cell is partly crystallised if its cations' strongest Bragg peak is over half a perfect crystal's. Glassy ones have 0.15 to 0.4 of it, and some lie between.", "The hybrid's gaps of these glasses can miss those of real films by about 2 eV either way. Silica's is 9.9 eV against a measured 8.9 (Afanas'ev and Stesmans, 2000), and MgO's barriers on GaN are 2.3 eV for holes and 0.1 for electrons, against a measured 1.2 and 2.8 (Supardan and colleagues, 2019)."], "quench_ps": 14.1, "partly_crystallised": false, "strongest_bragg_peak_of_the_cations": 0.123, "barriers_ev": {"electrons": 4.657, "holes": 0.902}, "r2scan_gap_at_one_k_point_ev": 1.166, "largest_force_left_ev_angstrom": 0.194, "structure_from_learned_potential": {"lattice_angstrom": [[9.567, 5.524, 0.0], [-9.567, 5.524, 0.0], [0.0, 0.0, 47.449]], "sites_fractional": [["Ga", 0.9954, 0.4942, 0.5901], ["Ga", 0.1642, 0.8292, 0.5915], ["Ga", 0.9957, 0.9905, 0.5916], ["Ga", 0.1671, 0.3283, 0.592], ["Ga", 0.3332, 0.6703, 0.5904], ["Ga", 0.3259, 0.1666, 0.5889], ["Ga", 0.5004, 0.4991, 0.5918], ["Ga", 0.6571, 0.8276, 0.5899], ["Ga", 0.4966, 0.0127, 0.589], ["Ga", 0.6502, 0.3159, 0.5897], ["Ga", 0.821, 0.6581, 0.5931], ["Ga", 0.836, 0.158, 0.5912], ["N", 0.1626, 0.661, 0.5778], ["N", 0.3252, 0.9992, 0.5769], ["N", 0.1582, 0.16, 0.5768], ["N", 0.3331, 0.5017, 0.5792], ["N", 0.4948, 0.8411, 0.5776], ["N", 0.4943, 0.331, 0.5767], ["N", 0.6616, 0.6648, 0.5768], ["N", 0.8292, 0.989, 0.5775], ["N", 0.6733, 0.1641, 0.5767], ["N", 0.8224, 0.4889, 0.5797], ["N", 0.9935, 0.8197, 0.5785], ["N", 0.0006, 0.3293, 0.5786], ["Ga", 0.1664, 0.6663, 0.5365], ["Ga", 0.3317, 0.9995, 0.5359], ["Ga", 0.165, 0.1656, 0.5362], ["Ga", 0.3336, 0.5, 0.5371], ["Ga", 0.4996, 0.8344, 0.5362], ["Ga", 0.4994, 0.3337, 0.5358], ["Ga", 0.6665, 0.6664, 0.5364], ["Ga", 0.8333, 0.9983, 0.5365], ["Ga", 0.6685, 0.1666, 0.5357], ["Ga", 0.8319, 0.4994, 0.5372], ["Ga", 0.9989, 0.8312, 0.5372], ["Ga", 0.0005, 0.3326, 0.5369], ["N", 0.0, 0.5, 0.5231], ["N", 0.1667, 0.8333, 0.5231], ["N", 0.0, 0.0, 0.5231], ["N", 0.1667, 0.3333, 0.5231], ["N", 0.3333, 0.6667, 0.5231], ["N", 0.3333, 0.1667, 0.5231], ["N", 0.5, 0.5, 0.5231], ["N", 0.6667, 0.8333, 0.5231], ["N", 0.5, 0.0, 0.5231], ["N", 0.6667, 0.3333, 0.5231], ["N", 0.8333, 0.6667, 0.5231], ["N", 0.8333, 0.1667, 0.5231], ["Ga", 0.0, 0.5, 0.4818], ["Ga", 0.1667, 0.8333, 0.4818], ["Ga", 0.0, 0.0, 0.4818], ["Ga", 0.1667, 0.3333, 0.4818], ["Ga", 0.3333, 0.6667, 0.4818], ["Ga", 0.3333, 0.1667, 0.4818], ["Ga", 0.5, 0.5, 0.4818], ["Ga", 0.6667, 0.8333, 0.4818], ["Ga", 0.5, 0.0, 0.4818], ["Ga", 0.6667, 0.3333, 0.4818], ["Ga", 0.8333, 0.6667, 0.4818], ["Ga", 0.8333, 0.1667, 0.4818], ["N", 0.1667, 0.6667, 0.4684], ["N", 0.3333, 1.0, 0.4684], ["N", 0.1667, 0.1667, 0.4684], ["N", 0.3333, 0.5, 0.4684], ["N", 0.5, 0.8333, 0.4684], ["N", 0.5, 0.3333, 0.4684], ["N", 0.6667, 0.6667, 0.4684], ["N", 0.8333, 1.0, 0.4684], ["N", 0.6667, 0.1667, 0.4684], ["N", 0.8333, 0.5, 0.4684], ["N", 0.0, 0.8333, 0.4684], ["N", 1.0, 0.3333, 0.4684], ["Ga", 0.1667, 0.6667, 0.4271], ["Ga", 0.3333, 1.0, 0.4271], ["Ga", 0.1667, 0.1667, 0.4271], ["Ga", 0.3333, 0.5, 0.4271], ["Ga", 0.5, 0.8333, 0.4271], ["Ga", 0.5, 0.3333, 0.4271], ["Ga", 0.6667, 0.6667, 0.4271], ["Ga", 0.8333, 1.0, 0.4271], ["Ga", 0.6667, 0.1667, 0.4271], ["Ga", 0.8333, 0.5, 0.4271], ["Ga", 0.0, 0.8333, 0.4271], ["Ga", 1.0, 0.3333, 0.4271], ["N", 0.0, 0.5, 0.4136], ["N", 0.1667, 0.8333, 0.4136], ["N", 0.0, 0.0, 0.4136], ["N", 0.1667, 0.3333, 0.4136], ["N", 0.3333, 0.6667, 0.4136], ["N", 0.3333, 0.1667, 0.4136], ["N", 0.5, 0.5, 0.4136], ["N", 0.6667, 0.8333, 0.4136], ["N", 0.5, 0.0, 0.4136], ["N", 0.6667, 0.3333, 0.4136], ["N", 0.8333, 0.6667, 0.4136], ["N", 0.8333, 0.1667, 0.4136], ["Ga", 0.0, 0.5, 0.3724], ["Ga", 0.1667, 0.8333, 0.3724], ["Ga", 0.0, 0.0, 0.3724], ["Ga", 0.1667, 0.3333, 0.3724], ["Ga", 0.3333, 0.6667, 0.3724], ["Ga", 0.3333, 0.1667, 0.3724], ["Ga", 0.5, 0.5, 0.3724], ["Ga", 0.6667, 0.8333, 0.3724], ["Ga", 0.5, 0.0, 0.3724], ["Ga", 0.6667, 0.3333, 0.3724], ["Ga", 0.8333, 0.6667, 0.3724], ["Ga", 0.8333, 0.1667, 0.3724], ["N", 0.1667, 0.6667, 0.3589], ["N", 0.3333, 1.0, 0.3589], ["N", 0.1667, 0.1667, 0.3589], ["N", 0.3333, 0.5, 0.3589], ["N", 0.5, 0.8333, 0.3589], ["N", 0.5, 0.3333, 0.3589], ["N", 0.6667, 0.6667, 0.3589], ["N", 0.8333, 1.0, 0.3589], ["N", 0.6667, 0.1667, 0.3589], ["N", 0.8333, 0.5, 0.3589], ["N", 0.0, 0.8333, 0.3589], ["N", 1.0, 0.3333, 0.3589], ["H", 0.3333, 1.0, 0.3374], ["H", 0.1667, 0.1667, 0.3374], ["H", 0.3333, 0.5, 0.3374], ["H", 0.5, 0.8333, 0.3374], ["H", 0.6667, 0.6667, 0.3374], ["H", 0.6667, 0.1667, 0.3374], ["H", 0.8333, 0.5, 0.3374], ["H", 0.0, 0.8333, 0.3374], ["H", 1.0, 0.3333, 0.3374], ["Ga", 0.9993, 0.5027, 0.0011], ["Ga", 0.1712, 0.8372, 0.0014], ["Ga", 0.9994, 0.9959, 0.0026], ["Ga", 0.151, 0.3208, 0.0015], ["Ga", 0.3273, 0.6595, 0.999], ["Ga", 0.338, 0.172, 0.0009], ["Ga", 0.5012, 0.4995, 0.0005], ["Ga", 0.6661, 0.8337, 0.0008], ["Ga", 0.4981, 0.9964, 0.9984], ["Ga", 0.6622, 0.3316, 0.9986], ["Ga", 0.8339, 0.6738, 0.0003], ["Ga", 0.8492, 0.1675, 0.0009], ["N", 0.1673, 0.668, 0.0135], ["N", 0.3402, 0.0053, 0.0135], ["N", 0.1672, 0.1637, 0.0138], ["N", 0.3259, 0.4906, 0.0119], ["N", 0.4935, 0.8291, 0.0125], ["N", 0.5026, 0.3365, 0.0149], ["N", 0.6652, 0.6688, 0.0142], ["N", 0.8341, 0.9978, 0.0147], ["N", 0.672, 0.1631, 0.0098], ["N", 0.829, 0.5015, 0.0118], ["N", 0.0045, 0.8336, 0.0148], ["N", 0.998, 0.3386, 0.0159], ["Ga", 0.167, 0.6667, 0.0547], ["Ga", 0.3347, 0.001, 0.0548], ["Ga", 0.1674, 0.1664, 0.0551], ["Ga", 0.3326, 0.4988, 0.0542], ["Ga", 0.4987, 0.8328, 0.0542], ["Ga", 0.5007, 0.3341, 0.0552], ["Ga", 0.6667, 0.6671, 0.055], ["Ga", 0.8332, 0.9996, 0.0555], ["Ga", 0.6673, 0.1662, 0.0536], ["Ga", 0.8322, 0.5001, 0.054], ["Ga", 0.0006, 0.8331, 0.0555], ["Ga", 0.9998, 0.3342, 0.056], ["N", 0.0, 0.5, 0.0682], ["N", 0.1667, 0.8333, 0.0682], ["N", 0.0, 0.0, 0.0682], ["N", 0.1667, 0.3333, 0.0682], ["N", 0.3333, 0.6667, 0.0682], ["N", 0.3333, 0.1667, 0.0682], ["N", 0.5, 0.5, 0.0682], ["N", 0.6667, 0.8333, 0.0682], ["N", 0.5, 0.0, 0.0682], ["N", 0.6667, 0.3333, 0.0682], ["N", 0.8333, 0.6667, 0.0682], ["N", 0.8333, 0.1667, 0.0682], ["Ga", 0.0, 0.5, 0.1095], ["Ga", 0.1667, 0.8333, 0.1095], ["Ga", 0.0, 0.0, 0.1095], ["Ga", 0.1667, 0.3333, 0.1095], ["Ga", 0.3333, 0.6667, 0.1095], ["Ga", 0.3333, 0.1667, 0.1095], ["Ga", 0.5, 0.5, 0.1095], ["Ga", 0.6667, 0.8333, 0.1095], ["Ga", 0.5, 0.0, 0.1095], ["Ga", 0.6667, 0.3333, 0.1095], ["Ga", 0.8333, 0.6667, 0.1095], ["Ga", 0.8333, 0.1667, 0.1095], ["N", 0.1667, 0.6667, 0.123], ["N", 0.3333, 1.0, 0.123], ["N", 0.1667, 0.1667, 0.123], ["N", 0.3333, 0.5, 0.123], ["N", 0.5, 0.8333, 0.123], ["N", 0.5, 0.3333, 0.123], ["N", 0.6667, 0.6667, 0.123], ["N", 0.8333, 1.0, 0.123], ["N", 0.6667, 0.1667, 0.123], ["N", 0.8333, 0.5, 0.123], ["N", 0.0, 0.8333, 0.123], ["N", 1.0, 0.3333, 0.123], ["Ga", 0.1667, 0.6667, 0.1642], ["Ga", 0.3333, 1.0, 0.1642], ["Ga", 0.1667, 0.1667, 0.1642], ["Ga", 0.3333, 0.5, 0.1642], ["Ga", 0.5, 0.8333, 0.1642], ["Ga", 0.5, 0.3333, 0.1642], ["Ga", 0.6667, 0.6667, 0.1642], ["Ga", 0.8333, 1.0, 0.1642], ["Ga", 0.6667, 0.1667, 0.1642], ["Ga", 0.8333, 0.5, 0.1642], ["Ga", 0.0, 0.8333, 0.1642], ["Ga", 1.0, 0.3333, 0.1642], ["N", 0.0, 0.5, 0.1777], ["N", 0.1667, 0.8333, 0.1777], ["N", 0.0, 0.0, 0.1777], ["N", 0.1667, 0.3333, 0.1777], ["N", 0.3333, 0.6667, 0.1777], ["N", 0.3333, 0.1667, 0.1777], ["N", 0.5, 0.5, 0.1777], ["N", 0.6667, 0.8333, 0.1777], ["N", 0.5, 0.0, 0.1777], ["N", 0.6667, 0.3333, 0.1777], ["N", 0.8333, 0.6667, 0.1777], ["N", 0.8333, 0.1667, 0.1777], ["Ga", 0.0, 0.5, 0.2189], ["Ga", 0.1667, 0.8333, 0.2189], ["Ga", 0.0, 0.0, 0.2189], ["Ga", 0.1667, 0.3333, 0.2189], ["Ga", 0.3333, 0.6667, 0.2189], ["Ga", 0.3333, 0.1667, 0.2189], ["Ga", 0.5, 0.5, 0.2189], ["Ga", 0.6667, 0.8333, 0.2189], ["Ga", 0.5, 0.0, 0.2189], ["Ga", 0.6667, 0.3333, 0.2189], ["Ga", 0.8333, 0.6667, 0.2189], ["Ga", 0.8333, 0.1667, 0.2189], ["N", 0.1667, 0.6667, 0.2324], ["N", 0.3333, 1.0, 0.2324], ["N", 0.1667, 0.1667, 0.2324], ["N", 0.3333, 0.5, 0.2324], ["N", 0.5, 0.8333, 0.2324], ["N", 0.5, 0.3333, 0.2324], ["N", 0.6667, 0.6667, 0.2324], ["N", 0.8333, 1.0, 0.2324], ["N", 0.6667, 0.1667, 0.2324], ["N", 0.8333, 0.5, 0.2324], ["N", 0.0, 0.8333, 0.2324], ["N", 1.0, 0.3333, 0.2324], ["H", 0.3333, 1.0, 0.2539], ["H", 0.1667, 0.1667, 0.2539], ["H", 0.3333, 0.5, 0.2539], ["H", 0.5, 0.8333, 0.2539], ["H", 0.6667, 0.6667, 0.2539], ["H", 0.6667, 0.1667, 0.2539], ["H", 0.8333, 0.5, 0.2539], ["H", 0.0, 0.8333, 0.2539], ["H", 1.0, 0.3333, 0.2539], ["O", 0.2308, 0.7274, 0.6709], ["B", 0.9193, 0.8565, 0.9488], ["O", 0.224, 0.6734, 0.7674], ["O", 0.9959, 0.4857, 0.9634], ["O", 0.4611, 0.7493, 0.8304], ["B", 0.029, 0.132, 0.9503], ["B", 0.3639, 0.6916, 0.7578], ["O", 0.8615, 0.1328, 0.6278], ["B", 0.313, 0.4225, 0.8355], ["O", 0.9046, 0.6314, 0.6985], ["O", 0.0836, 0.1733, 0.9256], ["B", 0.9887, 0.0909, 0.7346], ["B", 0.5629, 0.913, 0.7379], ["B", 0.9552, 0.9159, 0.6513], ["O", 0.9208, 0.9675, 0.7502], ["O", 0.241, 0.0635, 0.8914], ["O", 0.411, 0.0845, 0.8154], ["B", 0.1843, 0.7408, 0.7854], ["B", 0.059, 0.3506, 0.8368], ["B", 0.9121, 0.7579, 0.6927], ["O", 0.9269, 0.6454, 0.9186], ["B", 0.4988, 0.7753, 0.6436], ["B", 0.9104, 0.4322, 0.6471], ["O", 0.5108, 0.8126, 0.6712], ["O", 0.0534, 0.3946, 0.8111], ["O", 0.9289, 0.4293, 0.9164], ["O", 0.6089, 0.2979, 0.9615], ["O", 0.6878, 0.2486, 0.7968], ["O", 0.9968, 0.4894, 0.716], ["O", 0.3592, 0.7163, 0.6316], ["O", 0.1862, 0.8597, 0.9632], ["B", 0.7496, 0.6363, 0.779], ["O", 0.282, 0.8613, 0.7983], ["O", 0.1284, 0.8227, 0.878], ["La", 0.533, 0.3332, 0.8101], ["O", 0.3616, 0.5113, 0.8128], ["O", 0.5539, 0.2313, 0.7581], ["La", 0.2608, 0.2735, 0.8928], ["O", 0.3555, 0.205, 0.9628], ["B", 0.2333, 0.2295, 0.6442], ["B", 0.8818, 0.7301, 0.9069], ["B", 0.3696, 0.5097, 0.7253], ["B", 0.527, 0.2093, 0.9031], ["O", 0.8634, 0.8177, 0.711], ["O", 0.1496, 0.4729, 0.9289], ["O", 0.526, 0.4879, 0.6294], ["O", 0.8103, 0.3586, 0.6627], ["B", 0.0874, 0.179, 0.6882], ["O", 0.856, 0.9513, 0.6585], ["O", 0.7619, 0.461, 0.8923], ["B", 0.2893, 0.9672, 0.816], ["B", 0.1036, 0.8244, 0.8499], ["O", 0.1355, 0.7398, 0.7143], ["O", 0.4387, 0.9711, 0.9548], ["B", 0.8771, 0.5112, 0.9101], ["O", 0.6779, 0.4744, 0.8521], ["O", 0.7985, 0.6892, 0.8829], ["O", 0.9868, 0.992, 0.9616], ["O", 0.5867, 0.7118, 0.9306], ["B", 0.5048, 0.5815, 0.9418], ["O", 0.4457, 0.1296, 0.6661], ["O", 0.6374, 0.6028, 0.6714], ["O", 0.0082, 0.5056, 0.6296], ["B", 0.0277, 0.465, 0.9377], ["O", 0.1993, 0.3087, 0.6289], ["O", 0.3739, 0.1989, 0.7277], ["B", 0.54, 0.529, 0.6914], ["B", 0.8069, 0.2136, 0.8487], ["O", 0.5783, 0.9185, 0.9231], ["O", 0.9747, 0.2018, 0.7419], ["O", 0.777, 0.6365, 0.6306], ["O", 0.0092, 0.2109, 0.9713], ["B", 0.4217, 0.6573, 0.8096], ["O", 0.8362, 0.6786, 0.8032], ["O", 0.1891, 0.3882, 0.8501], ["B", 0.0092, 0.6123, 0.7095], ["O", 0.5407, 0.5257, 0.9628], ["O", 0.434, 0.7975, 0.7371], ["O", 0.4494, 0.712, 0.7822], ["O", 0.5237, 0.1598, 0.619], ["O", 0.0355, 0.9699, 0.6278], ["O", 0.4949, 0.3885, 0.6956], ["O", 0.6763, 0.898, 0.9648], ["B", 0.6895, 0.2616, 0.7687], ["O", 0.0664, 0.0953, 0.7115], ["O", 0.0094, 0.2357, 0.6821], ["La", 0.5631, 0.9702, 0.807], ["B", 0.4827, 0.2626, 0.9502], ["B", 0.9594, 0.6918, 0.8098], ["B", 0.2795, 0.5415, 0.9403], ["B", 0.6483, 0.5758, 0.6431], ["O", 0.5509, 0.2477, 0.8754], ["O", 0.4787, 0.2767, 0.9203], ["O", 0.7091, 0.0402, 0.6667], ["O", 0.1981, 0.1874, 0.671], ["O", 0.3355, 0.9384, 0.6979], ["O", 0.3254, 0.6418, 0.9604], ["O", 0.0423, 0.6805, 0.7894], ["B", 0.3871, 0.3142, 0.7144], ["B", 0.816, 0.0446, 0.6498], ["O", 0.8536, 0.7424, 0.9645], ["O", 0.6048, 0.7952, 0.6273], ["O", 0.2295, 0.8364, 0.6276], ["O", 0.9172, 0.8534, 0.9199], ["O", 0.1824, 0.942, 0.8339], ["B", 0.8605, 0.835, 0.7395], ["B", 0.7467, 0.5559, 0.8743], ["O", 0.7731, 0.3193, 0.8524], ["O", 0.2787, 0.8991, 0.917], ["O", 0.9984, 0.7069, 0.838], ["O", 0.3762, 0.3526, 0.8451], ["B", 0.2926, 0.908, 0.9454], ["B", 0.4333, 0.1574, 0.6395], ["B", 0.6124, 0.8393, 0.9402], ["O", 0.7994, 0.3156, 0.7514], ["O", 0.6259, 0.9967, 0.7596], ["B", 0.4931, 0.1927, 0.7328], ["O", 0.6314, 0.5145, 0.7801], ["O", 0.6393, 0.9549, 0.7116], ["O", 0.7891, 0.72, 0.7559], ["B", 0.2647, 0.7609, 0.6439], ["O", 0.3104, 0.5524, 0.7446], ["O", 0.9749, 0.8266, 0.6681], ["B", 0.435, 0.0672, 0.6911], ["B", 0.6198, 0.9273, 0.6837], ["B", 0.2327, 0.8023, 0.6944], ["O", 0.9481, 0.2601, 0.8528], ["La", 0.8285, 0.2402, 0.7057], ["B", 0.683, 0.3476, 0.8654], ["O", 0.3708, 0.5007, 0.929], ["B", 0.5278, 0.0027, 0.9297], ["La", 0.0464, 0.4173, 0.7641], ["O", 0.4858, 0.591, 0.7087], ["O", 0.3289, 0.1858, 0.6301], ["B", 0.2157, 0.9345, 0.8953], ["O", 0.7151, 0.0833, 0.8423], ["O", 0.3045, 0.3659, 0.7229], ["O", 0.5588, 0.1125, 0.913], ["O", 0.5406, 0.1436, 0.7111]]}, "structure_after_r2scan": {"lattice_angstrom": [[9.567, 5.524, 0.0], [-9.567, 5.524, 0.0], [0.0, 0.0, 47.449]], "sites_fractional": [["Ga", 0.9985, 0.4981, 0.5905], ["Ga", 0.1677, 0.8331, 0.5919], ["Ga", 0.9982, 0.9943, 0.5922], ["Ga", 0.1691, 0.332, 0.5921], ["Ga", 0.3366, 0.6742, 0.5914], ["Ga", 0.3282, 0.1698, 0.5895], ["Ga", 0.5033, 0.5026, 0.5925], ["Ga", 0.6602, 0.8313, 0.5902], ["Ga", 0.498, 0.0149, 0.5897], ["Ga", 0.6524, 0.3187, 0.5902], ["Ga", 0.824, 0.662, 0.5935], ["Ga", 0.8389, 0.1621, 0.5915], ["N", 0.1662, 0.6648, 0.5781], ["N", 0.3281, 0.0032, 0.5769], ["N", 0.1607, 0.1632, 0.577], ["N", 0.3363, 0.5058, 0.5794], ["N", 0.4969, 0.8434, 0.5778], ["N", 0.4966, 0.3343, 0.577], ["N", 0.6641, 0.6679, 0.577], ["N", 0.8318, 0.9929, 0.5777], ["N", 0.6746, 0.1663, 0.577], ["N", 0.825, 0.4921, 0.5799], ["N", 0.9966, 0.8235, 0.5788], ["N", 0.003, 0.3333, 0.5784], ["Ga", 0.1671, 0.6669, 0.5368], ["Ga", 0.3321, 0.0002, 0.5361], ["Ga", 0.1653, 0.1659, 0.5365], ["Ga", 0.3341, 0.5009, 0.5375], ["Ga", 0.4998, 0.8348, 0.5365], ["Ga", 0.4996, 0.3341, 0.5362], ["Ga", 0.6666, 0.6667, 0.5367], ["Ga", 0.8335, 0.9987, 0.5368], ["Ga", 0.6686, 0.1667, 0.5361], ["Ga", 0.8319, 0.4996, 0.5375], ["Ga", 0.9992, 0.8317, 0.5375], ["Ga", 0.0008, 0.3332, 0.5371], ["N", 0.0, 0.5, 0.5231], ["N", 0.1667, 0.8333, 0.5231], ["N", 0.0, 0.0, 0.5231], ["N", 0.1667, 0.3333, 0.5231], ["N", 0.3333, 0.6667, 0.5231], ["N", 0.3333, 0.1667, 0.5231], ["N", 0.5, 0.5, 0.5231], ["N", 0.6667, 0.8333, 0.5231], ["N", 0.5, 0.0, 0.5231], ["N", 0.6667, 0.3333, 0.5231], ["N", 0.8333, 0.6667, 0.5231], ["N", 0.8333, 0.1667, 0.5231], ["Ga", 0.0, 0.5, 0.4818], ["Ga", 0.1667, 0.8333, 0.4818], ["Ga", 0.0, 0.0, 0.4818], ["Ga", 0.1667, 0.3333, 0.4818], ["Ga", 0.3333, 0.6667, 0.4818], ["Ga", 0.3333, 0.1667, 0.4818], ["Ga", 0.5, 0.5, 0.4818], ["Ga", 0.6667, 0.8333, 0.4818], ["Ga", 0.5, 0.0, 0.4818], ["Ga", 0.6667, 0.3333, 0.4818], ["Ga", 0.8333, 0.6667, 0.4818], ["Ga", 0.8333, 0.1667, 0.4818], ["N", 0.1667, 0.6667, 0.4684], ["N", 0.3333, 1.0, 0.4684], ["N", 0.1667, 0.1667, 0.4684], ["N", 0.3333, 0.5, 0.4684], ["N", 0.5, 0.8333, 0.4684], ["N", 0.5, 0.3333, 0.4684], ["N", 0.6667, 0.6667, 0.4684], ["N", 0.8333, 1.0, 0.4684], ["N", 0.6667, 0.1667, 0.4684], ["N", 0.8333, 0.5, 0.4684], ["N", 0.0, 0.8333, 0.4684], ["N", 1.0, 0.3333, 0.4684], ["Ga", 0.1667, 0.6667, 0.4271], ["Ga", 0.3333, 1.0, 0.4271], ["Ga", 0.1667, 0.1667, 0.4271], ["Ga", 0.3333, 0.5, 0.4271], ["Ga", 0.5, 0.8333, 0.4271], ["Ga", 0.5, 0.3333, 0.4271], ["Ga", 0.6667, 0.6667, 0.4271], ["Ga", 0.8333, 1.0, 0.4271], ["Ga", 0.6667, 0.1667, 0.4271], ["Ga", 0.8333, 0.5, 0.4271], ["Ga", 0.0, 0.8333, 0.4271], ["Ga", 1.0, 0.3333, 0.4271], ["N", 0.0, 0.5, 0.4136], ["N", 0.1667, 0.8333, 0.4136], ["N", 0.0, 0.0, 0.4136], ["N", 0.1667, 0.3333, 0.4136], ["N", 0.3333, 0.6667, 0.4136], ["N", 0.3333, 0.1667, 0.4136], ["N", 0.5, 0.5, 0.4136], ["N", 0.6667, 0.8333, 0.4136], ["N", 0.5, 0.0, 0.4136], ["N", 0.6667, 0.3333, 0.4136], ["N", 0.8333, 0.6667, 0.4136], ["N", 0.8333, 0.1667, 0.4136], ["Ga", 0.0, 0.5, 0.3724], ["Ga", 0.1667, 0.8333, 0.3724], ["Ga", 0.0, 0.0, 0.3724], ["Ga", 0.1667, 0.3333, 0.3724], ["Ga", 0.3333, 0.6667, 0.3724], ["Ga", 0.3333, 0.1667, 0.3724], ["Ga", 0.5, 0.5, 0.3724], ["Ga", 0.6667, 0.8333, 0.3724], ["Ga", 0.5, 0.0, 0.3724], ["Ga", 0.6667, 0.3333, 0.3724], ["Ga", 0.8333, 0.6667, 0.3724], ["Ga", 0.8333, 0.1667, 0.3724], ["N", 0.1667, 0.6667, 0.3589], ["N", 0.3333, 1.0, 0.3589], ["N", 0.1667, 0.1667, 0.3589], ["N", 0.3333, 0.5, 0.3589], ["N", 0.5, 0.8333, 0.3589], ["N", 0.5, 0.3333, 0.3589], ["N", 0.6667, 0.6667, 0.3589], ["N", 0.8333, 1.0, 0.3589], ["N", 0.6667, 0.1667, 0.3589], ["N", 0.8333, 0.5, 0.3589], ["N", 0.0, 0.8333, 0.3589], ["N", 1.0, 0.3333, 0.3589], ["H", 0.3333, 1.0, 0.3374], ["H", 0.1667, 0.1667, 0.3374], ["H", 0.3333, 0.5, 0.3374], ["H", 0.5, 0.8333, 0.3374], ["H", 0.6667, 0.6667, 0.3374], ["H", 0.6667, 0.1667, 0.3374], ["H", 0.8333, 0.5, 0.3374], ["H", 0.0, 0.8333, 0.3374], ["H", 1.0, 0.3333, 0.3374], ["Ga", 0.0015, 0.5025, 0.0017], ["Ga", 0.1724, 0.8389, 0.0008], ["Ga", 0.0005, 0.9976, 0.0018], ["Ga", 0.1498, 0.3228, 0.0009], ["Ga", 0.3267, 0.659, 0.9977], ["Ga", 0.34, 0.1736, 0.9999], ["Ga", 0.5025, 0.5004, 1.0], ["Ga", 0.6669, 0.8373, 0.0006], ["Ga", 0.4979, 0.9957, 0.9977], ["Ga", 0.6623, 0.3306, 0.9984], ["Ga", 0.8353, 0.6759, 0.9994], ["Ga", 0.8479, 0.1658, 0.0005], ["N", 0.1699, 0.6713, 0.0138], ["N", 0.3413, 0.0068, 0.0133], ["N", 0.1688, 0.1653, 0.0133], ["N", 0.3265, 0.4915, 0.0115], ["N", 0.4932, 0.829, 0.0125], ["N", 0.5038, 0.3377, 0.0147], ["N", 0.6668, 0.671, 0.0136], ["N", 0.8358, 0.9983, 0.015], ["N", 0.6716, 0.1625, 0.0101], ["N", 0.831, 0.5024, 0.011], ["N", 0.0054, 0.8352, 0.0146], ["N", 0.9958, 0.3357, 0.0164], ["Ga", 0.1681, 0.6679, 0.0546], ["Ga", 0.3349, 0.0012, 0.0544], ["Ga", 0.1676, 0.1665, 0.0547], ["Ga", 0.3324, 0.499, 0.0537], ["Ga", 0.4984, 0.8328, 0.0539], ["Ga", 0.5004, 0.3341, 0.0549], ["Ga", 0.6668, 0.6674, 0.0545], ["Ga", 0.8335, 0.9998, 0.0554], ["Ga", 0.6672, 0.1657, 0.0534], ["Ga", 0.8324, 0.5003, 0.0537], ["Ga", 0.0009, 0.8334, 0.0551], ["Ga", 0.9995, 0.3336, 0.0562], ["N", 0.0, 0.5, 0.0682], ["N", 0.1667, 0.8333, 0.0682], ["N", 0.0, 0.0, 0.0682], ["N", 0.1667, 0.3333, 0.0682], ["N", 0.3333, 0.6667, 0.0682], ["N", 0.3333, 0.1667, 0.0682], ["N", 0.5, 0.5, 0.0682], ["N", 0.6667, 0.8333, 0.0682], ["N", 0.5, 0.0, 0.0682], ["N", 0.6667, 0.3333, 0.0682], ["N", 0.8333, 0.6667, 0.0682], ["N", 0.8333, 0.1667, 0.0682], ["Ga", 0.0, 0.5, 0.1095], ["Ga", 0.1667, 0.8333, 0.1095], ["Ga", 0.0, 0.0, 0.1095], ["Ga", 0.1667, 0.3333, 0.1095], ["Ga", 0.3333, 0.6667, 0.1095], ["Ga", 0.3333, 0.1667, 0.1095], ["Ga", 0.5, 0.5, 0.1095], ["Ga", 0.6667, 0.8333, 0.1095], ["Ga", 0.5, 0.0, 0.1095], ["Ga", 0.6667, 0.3333, 0.1095], ["Ga", 0.8333, 0.6667, 0.1095], ["Ga", 0.8333, 0.1667, 0.1095], ["N", 0.1667, 0.6667, 0.123], ["N", 0.3333, 1.0, 0.123], ["N", 0.1667, 0.1667, 0.123], ["N", 0.3333, 0.5, 0.123], ["N", 0.5, 0.8333, 0.123], ["N", 0.5, 0.3333, 0.123], ["N", 0.6667, 0.6667, 0.123], ["N", 0.8333, 1.0, 0.123], ["N", 0.6667, 0.1667, 0.123], ["N", 0.8333, 0.5, 0.123], ["N", 0.0, 0.8333, 0.123], ["N", 1.0, 0.3333, 0.123], ["Ga", 0.1667, 0.6667, 0.1642], ["Ga", 0.3333, 1.0, 0.1642], ["Ga", 0.1667, 0.1667, 0.1642], ["Ga", 0.3333, 0.5, 0.1642], ["Ga", 0.5, 0.8333, 0.1642], ["Ga", 0.5, 0.3333, 0.1642], ["Ga", 0.6667, 0.6667, 0.1642], ["Ga", 0.8333, 1.0, 0.1642], ["Ga", 0.6667, 0.1667, 0.1642], ["Ga", 0.8333, 0.5, 0.1642], ["Ga", 0.0, 0.8333, 0.1642], ["Ga", 1.0, 0.3333, 0.1642], ["N", 0.0, 0.5, 0.1777], ["N", 0.1667, 0.8333, 0.1777], ["N", 0.0, 0.0, 0.1777], ["N", 0.1667, 0.3333, 0.1777], ["N", 0.3333, 0.6667, 0.1777], ["N", 0.3333, 0.1667, 0.1777], ["N", 0.5, 0.5, 0.1777], ["N", 0.6667, 0.8333, 0.1777], ["N", 0.5, 0.0, 0.1777], ["N", 0.6667, 0.3333, 0.1777], ["N", 0.8333, 0.6667, 0.1777], ["N", 0.8333, 0.1667, 0.1777], ["Ga", 0.0, 0.5, 0.2189], ["Ga", 0.1667, 0.8333, 0.2189], ["Ga", 0.0, 0.0, 0.2189], ["Ga", 0.1667, 0.3333, 0.2189], ["Ga", 0.3333, 0.6667, 0.2189], ["Ga", 0.3333, 0.1667, 0.2189], ["Ga", 0.5, 0.5, 0.2189], ["Ga", 0.6667, 0.8333, 0.2189], ["Ga", 0.5, 0.0, 0.2189], ["Ga", 0.6667, 0.3333, 0.2189], ["Ga", 0.8333, 0.6667, 0.2189], ["Ga", 0.8333, 0.1667, 0.2189], ["N", 0.1667, 0.6667, 0.2324], ["N", 0.3333, 1.0, 0.2324], ["N", 0.1667, 0.1667, 0.2324], ["N", 0.3333, 0.5, 0.2324], ["N", 0.5, 0.8333, 0.2324], ["N", 0.5, 0.3333, 0.2324], ["N", 0.6667, 0.6667, 0.2324], ["N", 0.8333, 1.0, 0.2324], ["N", 0.6667, 0.1667, 0.2324], ["N", 0.8333, 0.5, 0.2324], ["N", 0.0, 0.8333, 0.2324], ["N", 1.0, 0.3333, 0.2324], ["H", 0.3333, 1.0, 0.2539], ["H", 0.1667, 0.1667, 0.2539], ["H", 0.3333, 0.5, 0.2539], ["H", 0.5, 0.8333, 0.2539], ["H", 0.6667, 0.6667, 0.2539], ["H", 0.6667, 0.1667, 0.2539], ["H", 0.8333, 0.5, 0.2539], ["H", 0.0, 0.8333, 0.2539], ["H", 1.0, 0.3333, 0.2539], ["O", 0.2494, 0.7511, 0.6719], ["B", 0.9343, 0.8545, 0.9477], ["O", 0.2527, 0.7099, 0.7695], ["O", 0.0733, 0.4973, 0.968], ["O", 0.4678, 0.8012, 0.8323], ["B", 0.0295, 0.1304, 0.95], ["B", 0.3934, 0.7283, 0.7602], ["O", 0.8778, 0.15, 0.6278], ["B", 0.3579, 0.4771, 0.8393], ["O", 0.9224, 0.6563, 0.7017], ["O", 0.0876, 0.179, 0.926], ["B", 0.0118, 0.125, 0.736], ["B", 0.5846, 0.9456, 0.7382], ["B", 0.9624, 0.9312, 0.6527], ["O", 0.9435, 0.0033, 0.7518], ["O", 0.2482, 0.0877, 0.8888], ["O", 0.4126, 0.1367, 0.8131], ["B", 0.2068, 0.7808, 0.7851], ["B", 0.0976, 0.3789, 0.838], ["B", 0.9269, 0.7808, 0.6955], ["O", 0.9703, 0.6493, 0.9191], ["B", 0.5131, 0.7909, 0.6444], ["B", 0.9232, 0.4493, 0.6482], ["O", 0.5277, 0.8342, 0.6717], ["O", 0.0854, 0.4224, 0.8127], ["O", 0.9386, 0.4215, 0.9263], ["O", 0.6155, 0.2971, 0.9614], ["O", 0.7049, 0.2921, 0.7992], ["O", 0.0217, 0.5176, 0.7173], ["O", 0.3719, 0.7286, 0.6326], ["O", 0.1859, 0.8649, 0.9627], ["B", 0.7633, 0.6479, 0.7769], ["O", 0.2983, 0.9102, 0.7955], ["O", 0.1349, 0.8474, 0.8759], ["La", 0.5609, 0.3908, 0.8092], ["O", 0.4112, 0.5681, 0.817], ["O", 0.5834, 0.269, 0.7581], ["La", 0.2626, 0.2922, 0.8918], ["O", 0.3627, 0.203, 0.9619], ["B", 0.2423, 0.2436, 0.6445], ["B", 0.9189, 0.7281, 0.9069], ["B", 0.3981, 0.5392, 0.7294], ["B", 0.5426, 0.206, 0.9029], ["O", 0.8819, 0.843, 0.7141], ["O", 0.1802, 0.4974, 0.9256], ["O", 0.5327, 0.4985, 0.6301], ["O", 0.8254, 0.3806, 0.6646], ["B", 0.1013, 0.2008, 0.689], ["O", 0.8681, 0.9722, 0.6602], ["O", 0.7772, 0.4514, 0.9], ["B", 0.2976, 0.0123, 0.8137], ["B", 0.1107, 0.8531, 0.8476], ["O", 0.1569, 0.7691, 0.7151], ["O", 0.4363, 0.9699, 0.9542], ["B", 0.8971, 0.5074, 0.9157], ["O", 0.7151, 0.46, 0.8552], ["O", 0.8278, 0.6757, 0.8843], ["O", 0.9877, 0.9894, 0.961], ["O", 0.6202, 0.7223, 0.9343], ["B", 0.5265, 0.588, 0.9417], ["O", 0.4545, 0.153, 0.6674], ["O", 0.6468, 0.6195, 0.6718], ["O", 0.0179, 0.5168, 0.6297], ["B", 0.0627, 0.4728, 0.9404], ["O", 0.2077, 0.3208, 0.6287], ["O", 0.3924, 0.2196, 0.7295], ["B", 0.5556, 0.5507, 0.6933], ["B", 0.8504, 0.2144, 0.8474], ["O", 0.5655, 0.9002, 0.9234], ["O", 0.9992, 0.2375, 0.7427], ["O", 0.7838, 0.6455, 0.631], ["O", 0.0069, 0.2057, 0.9716], ["B", 0.4495, 0.7095, 0.8125], ["O", 0.8284, 0.6303, 0.8015], ["O", 0.2284, 0.4358, 0.8522], ["B", 0.0311, 0.64, 0.7112], ["O", 0.5434, 0.5157, 0.9624], ["O", 0.4579, 0.8275, 0.7382], ["O", 0.4813, 0.7594, 0.7846], ["O", 0.5263, 0.165, 0.6198], ["O", 0.0384, 0.9777, 0.6284], ["O", 0.5114, 0.4114, 0.6981], ["O", 0.6791, 0.9125, 0.9656], ["B", 0.7151, 0.3024, 0.7708], ["O", 0.0894, 0.1268, 0.7132], ["O", 0.0169, 0.2497, 0.6822], ["La", 0.5782, 0.0157, 0.8064], ["B", 0.4905, 0.2606, 0.9491], ["B", 0.9667, 0.6964, 0.8085], ["B", 0.3099, 0.5611, 0.9378], ["B", 0.6555, 0.5875, 0.6439], ["O", 0.5675, 0.2345, 0.8748], ["O", 0.4892, 0.271, 0.9193], ["O", 0.7215, 0.0635, 0.6664], ["O", 0.2105, 0.2073, 0.6715], ["O", 0.3645, 0.9611, 0.6987], ["O", 0.3589, 0.6537, 0.9595], ["O", 0.0627, 0.7111, 0.7883], ["B", 0.4075, 0.3392, 0.7178], ["B", 0.8307, 0.0668, 0.6508], ["O", 0.8634, 0.7391, 0.9632], ["O", 0.6176, 0.8089, 0.6279], ["O", 0.2423, 0.8473, 0.6273], ["O", 0.9497, 0.8525, 0.9193], ["O", 0.1886, 0.9718, 0.8322], ["B", 0.8893, 0.8686, 0.7425], ["B", 0.7726, 0.5372, 0.8789], ["O", 0.8006, 0.3012, 0.8574], ["O", 0.2801, 0.9253, 0.9164], ["O", 0.0048, 0.7345, 0.8359], ["O", 0.4211, 0.4077, 0.849], ["B", 0.2918, 0.9194, 0.9445], ["B", 0.4395, 0.1695, 0.6404], ["B", 0.6188, 0.8419, 0.9413], ["O", 0.83, 0.3543, 0.7548], ["O", 0.6458, 0.0375, 0.7588], ["B", 0.5168, 0.2214, 0.7337], ["O", 0.6311, 0.55, 0.7728], ["O", 0.6594, 0.9812, 0.7116], ["O", 0.8456, 0.7668, 0.7622], ["B", 0.2796, 0.7763, 0.6446], ["O", 0.3428, 0.5861, 0.7488], ["O", 0.9824, 0.8432, 0.6699], ["B", 0.4557, 0.0932, 0.6922], ["B", 0.6362, 0.9514, 0.6839], ["B", 0.2559, 0.8276, 0.6954], ["O", 0.9938, 0.2713, 0.8533], ["La", 0.8465, 0.2665, 0.7087], ["B", 0.6978, 0.3246, 0.8637], ["O", 0.3996, 0.5206, 0.9259], ["B", 0.5279, 0.9959, 0.9299], ["La", 0.0753, 0.4552, 0.7659], ["O", 0.5077, 0.6167, 0.711], ["O", 0.3335, 0.195, 0.6304], ["B", 0.2199, 0.9583, 0.8935], ["O", 0.7718, 0.0963, 0.8342], ["O", 0.3312, 0.3945, 0.7282], ["O", 0.5742, 0.1104, 0.914], ["O", 0.5628, 0.1735, 0.7115]]}, "definitions": "The barrier for holes is the channel's valence edge less the insulator's, and that for electrons is the insulator's conduction edge less the channel's. By our own rule, the glass's valence edge passes over one filled level for every 20 anions, which in oxides usually puts it 0.2 to 0.7 eV under the highest, and with nitrogen can put it further. Its conduction edge passes over up to as many empty levels that are spread over fewer than ten atoms.", "run_times": ["r²SCAN and HSE06 on the channel's crystal (4 atoms): 11 s on 16 vCPUs (Intel Xeon).", "melt, quench and vibrations of the glass with PET-MAD, 6 runs (125 atoms): 1,026 to 1,188 s each on 4 vCPUs (Intel Xeon).", "r²SCAN relaxation of the glass in the DFT code, 6 runs (125 atoms): 302 to 1,343 s each on 16 vCPUs (AMD EPYC, Intel Xeon).", "levels of the glass in the DFT code, once with HSE06 and twice with dielectric-dependent PBE0, 6 runs (125 atoms): 295 to 780 s each on 16 vCPUs (Intel Xeon).", "melt and quench of the insulator on the channel with PET-MAD, 10 runs (307 atoms): 1,076 to 1,894 s each on 16 vCPUs (AMD EPYC, Intel Xeon).", "r²SCAN relaxation of the stack in the DFT code, 10 runs (397 atoms): 549 to 1,030 s each on 16 vCPUs (Intel Xeon)."]}